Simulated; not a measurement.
{"formula": "Zn4MnS5", "space_group": "Cm", "property": "magnetic ground state among collinear orders", "method": {"name": "r²SCAN", "program": "dft", "known_error": "On insulators without a U in our tests, it told rightly whether a magnet has a net moment or is an antiferromagnet in 124 of 135, missed measured ordered moments by 0.4 μB on average, and gave an order to 9 of 22 that really have none. Its competing phases and elements may have used any of our builds. Put on one zero, their energies agreed within 0.13 meV per atom in nine of ten, but about one magnetic run in fifty ended in another state."}, "notes": ["The moments are spins alone, and a site's is that within a sphere whose radius is about 0.4 of its atom's shortest bond.", "A label such as Mn1 counts that element's sites, in the structure's order."], "caution": "Some of these results are doubtful; see the notes after them.", "values": {"magnetic_order": "antiferromagnetic", "kind_of_order_is_decided_in_this_method": true, "net_moment_μB_per_formula_unit": 0.0, "site_moments_μB": {"Mn1": [4.12, -4.12], "Mn2": [4.13, -4.13]}, "list_of_orders": [{"order": "the ground state's order (spins opposed in all of the Mn1–Mn1 pairs at 3.83 Å, all of the Mn2–Mn2 pairs at 3.83 Å, none of the Mn1–Mn1 pairs at 6.29 Å and all of the Mn1–Mn2 pairs at 13.19 Å)", "energy_meV_per_magnetic_atom": -92}, {"order": "spins opposed in all of the Mn1–Mn1 pairs at 3.83 Å, all of the Mn2–Mn2 pairs at 3.83 Å, none of the Mn1–Mn1 pairs at 6.29 Å and none of the Mn1–Mn2 pairs at 13.19 Å", "energy_meV_per_magnetic_atom": -92}, {"order": "spins opposed in all of the Mn1–Mn1 pairs at 3.83 Å, all of the Mn2–Mn2 pairs at 3.83 Å, all of the Mn1–Mn1 pairs at 6.29 Å and all of the Mn1–Mn2 pairs at 13.19 Å", "energy_meV_per_magnetic_atom": -90}, {"order": "parallel spins", "energy_meV_per_magnetic_atom": 0}]}, "structure": {"cell": {"a": 33.246, "b": 3.819, "c": 6.291, "beta": 89.92}, "sites": [["Zn", "2a", 0, 0, 0], ["Zn", "2a", 0.0651, 0, 0.5], ["Zn", "2a", 0.1962, 0, -0.0018], ["Zn", "2a", 0.2638, 0, 0.4979], ["Zn", "2a", 0.466, 0, 0.4991], ["Zn", "2a", 0.5981, 0, -0.0008], ["Zn", "2a", 0.6644, 0, 0.4994], ["Zn", "2a", 0.865, 0, 0.4975], ["Mn", "2a", 0.3995, 0, 0.9984], ["Mn", "2a", 0.7969, 0, 0.9974], ["S", "2a", 0.0658, 0, 0.1271], ["S", "2a", 0.1975, 0, 0.6257], ["S", "2a", 0.2619, 0, 0.127], ["S", "2a", 0.3989, 0, 0.6158], ["S", "2a", 0.4676, 0, 0.1274], ["S", "2a", 0.5981, 0, 0.6263], ["S", "2a", 0.6639, 0, 0.1264], ["S", "2a", 0.798, 0, 0.615], ["S", "2a", 0.8646, 0, 0.1271], ["S", "2a", 0.9988, 0, 0.6271]], "relaxed_in": "r²SCAN", "starting_structure": "a calculated one from the Materials Project"}, "ground_state": {"method": "r²SCAN", "program": "dft", "energy_above_hull_meV_per_atom": 10}, "notes_on_the_results": {"notes": ["By their coarse meshes of k-points, the list's energies can be several meV off.", "Spins are opposed in all of the Mn1–Mn1 pairs at 3.82 Å and in all of the Mn2–Mn2 pairs at 3.82 Å. The spins form (110) layers 1.5 to 2.3 Å apart, two up and two down.", "This is the lowest state found from 14 collinear starts. The list's distances and energies, per Mn, are from rougher runs with fewer k-points, on the structure relaxed from parallel spins. With the two compared states relaxed and with the full k-points, this state lies 98 meV per Mn below parallel spins. The list leaves out further states, from −90 up.", "In its magnetic order, a distortion shifts atoms by up to 0.02 Å, which is averaged out in the structure that is given.", "Without a U, the gap in r²SCAN of a compound with moments on an open d shell can be several times too narrow."]}}